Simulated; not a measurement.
{"formula": "Sc4Nb2Si3C3", "space_group": "C2/c", "property": "plasma frequency and Fermi velocity", "method": {"name": "r²SCAN", "program": "The DFT code and BoltzTraP2 26.3.1", "known_error": "In our tests on 28 metals, its plasma frequencies missed the measured ones by 13% in the median and were mostly too high, most of all in the magnets Fe and FeSn, at 1.7 and 2.6 times the measured."}, "notes": ["BoltzTraP2 interpolated the bands from 418 irreducible k-points. The sums over the Fermi surface are at 300 K, without spin–orbit coupling. The plasma frequency is Drude's, unscreened. All electrons are taken to have one mean free path λ, which isn't calculated. Correlations that make electrons heavier are left out."], "values": {"plasma_frequency_eV": 2.65, "rms_fermi_velocity_1e5_m_per_s": 3.24, "resistivity_times_mean_free_path_1e-16_ohm_m2": 23.9, "lowest_plasma_frequency_eV": 1.55, "highest_plasma_frequency_eV": 3.27, "resistivity_times_mean_free_path_along_best_axis_1e-16_ohm_m2": 16.4, "resistivity_times_mean_free_path_along_worst_axis_1e-16_ohm_m2": 57.3}, "structure": {"cell": {"a": 9.787, "b": 5.66, "c": 13.779, "beta": 104.06}, "sites": [["Sc", "8f", 0.116, 0.0757, 0.0979], ["Sc", "8f", 0.2131, 0.0881, 0.4022], ["Nb", "8f", 0.0598, 0.4129, 0.9198], ["Si", "4e", 0, 0.8465, 0.25], ["Si", "8f", 0.1305, 0.4551, 0.2489], ["C", "4c", 0.25, 0.25, 0], ["C", "8f", 0.0805, 0.2585, 0.5002]], "relaxed_in": "r²SCAN", "starting_structure": "a calculated one from the Open Quantum Materials Database"}, "ground_state": {"method": "r²SCAN", "program": "dft", "energy_above_hull_meV_per_atom": 72, "magnetic_order": "none"}, "notes_on_the_results": {"notes": ["The plasma frequency is 3.27 eV along a, 2.81 along b and 1.55 normal to the ab plane, with a root mean square of 2.65. On their own k-mesh, these sums have 0.39 states per eV and atom at the Fermi level.", "The resistivity times λ is 16.4 × 10⁻¹⁶ Ω m² along a, 21.3 along b and 57.3 normal to the ab plane, with a harmonic mean of 23.9."]}, "run_times": {"this_property": ["r²SCAN single point with band energies, 5 runs (24 atoms, 144 k-points): from 22 s (bands at 164 k-points) to 1.8 min (bands at 320 k-points) on 16 vCPUs, summing to 4.4 min.", "BoltzTraP2, band interpolation and Boltzmann transport, 3 runs (24 atoms, 7 bands): from 2 s (164 irreducible k-points) to 3 s (418 irreducible k-points) on 4 vCPUs (AMD EPYC), summing to 8 s.", "Together these used 71 vCPU-minutes."]}}